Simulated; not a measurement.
{"formula": "Nb9O21(PO4)", "space_group": "I-4", "property": "Seebeck coefficient against doping and temperature", "of": {"carriers": "electrons"}, "method": {"name": "Boltzmann equation at a constant relaxation time, on HSE06's bands with spin–orbit coupling, as our own script fitted them to its levels and r²SCAN's", "program": "The DFT code and BoltzTraP2 26.3.1", "known_error": "In our only tests with gaps over 1 eV in r²SCAN, on three oxides and TiCoSb, whose gaps reach 2.2 eV, it fell short of all 14 measured coefficients, typically by a third. Our checks add no k-points between the lines that a note describes, so a value can occasionally be off by several times what they show, above all where many bands cross near an edge, as in a supercell."}, "notes": ["Each mass is that of one parabolic band with as many electrons and the same conductivity or Seebeck coefficient.", "The values without an axis are for grains of all orientations side by side.", "While one sign of carrier conducts, the coefficient depends on how the relaxation time changes with energy, and not on its length. The second set of values has scattering in proportion to the density of states, which in doped crystals missed measurements by more, nearly always falling short, and sometimes had the wrong sign.", "The highest power factor is sought among the dopings of 10¹⁷ to 10²¹ per cm³ that give the coefficient the carriers' own sign, and leave the Fermi level within 0.5 eV of the gap.", "Doping only moves the Fermi level in the static crystal's bands, which is crude at 10²¹ per cm³. Phonon drag and polarons are left out, and whether the crystal can be so doped or so heated isn't calculated.", "The remaining notes are on the crystal's structure and ground state.", "The gap in r²SCAN is typically 20 to 30% too narrow, by our tests."], "structure": {"cell": {"a": 15.671, "c": 3.823}, "sites": [["Nb", "2a", 0, 0, 0], ["Nb", "8g", 0.1093, 0.2181, -0.0068], ["Nb", "8g", 0.1131, 0.6709, -0.0036], ["P", "2c", 0, 0.5, 0.25], ["O", "2b", 0, 0, 0.5], ["O", "8g", 0.0106, 0.7198, -0.0097], ["O", "8g", 0.0508, 0.4352, 0.469], ["O", "8g", 0.053, 0.116, -0.0023], ["O", "8g", 0.1128, 0.252, 0.4912], ["O", "8g", 0.1554, 0.3553, -0.0095], ["O", "8g", 0.1753, 0.7799, 0.0175]], "relaxed_in": "r²SCAN", "starting_structure": "a measured one from the Crystallography Open Database"}, "values": {"net_doping_per_cm3": [1e+18, 1e+19, 1e+20, 1e+21], "seebeck_coefficient_microvolt_per_K": {"300 K": [-648, -450, -255, -74], "600 K": [-713, -515, -317, -122], "900 K": [-753, -554, -356, -163]}, "seebeck_coefficient_with_scattering_by_density_of_states_microvolt_per_K": {"300 K": [-600, -403, -212, -41], "600 K": [-683, -485, -288, -106], "900 K": [-742, -544, -347, -166]}, "seebeck_coefficient_by_axis_microvolt_per_K": {"a": {"300 K": [-662, -464, -269, -84], "600 K": [-713, -515, -316, -111], "900 K": [-732, -534, -334, -127]}, "c": {"300 K": [-642, -444, -248, -67], "600 K": [-713, -514, -317, -129], "900 K": [-763, -565, -367, -179]}}, "conductivity_over_relaxation_time_1e18_per_ohm_m_s": {"300 K": [0.022, 0.21, 2.1, 16], "600 K": [0.015, 0.15, 1.5, 12], "900 K": [0.012, 0.12, 1.1, 9.7]}, "conductivity_over_relaxation_time_by_axis_1e18_per_ohm_m_s": {"a": {"300 K": [0.01, 0.1, 1.0, 9.3], "600 K": [0.0079, 0.079, 0.78, 6.4], "900 K": [0.0058, 0.057, 0.56, 4.6]}, "c": {"300 K": [0.044, 0.44, 4.2, 31], "600 K": [0.03, 0.3, 2.9, 23], "900 K": [0.023, 0.23, 2.3, 20]}}, "fermi_level_above_the_conduction_band_bottom_eV": {"300 K": [-0.13, -0.07, -0.01, 0.08], "600 K": [-0.33, -0.21, -0.09, 0.06], "900 K": [-0.54, -0.36, -0.18, 0.02]}, "conductivity_mass_in_electron_masses": {"300 K": [1.3, 1.3, 1.3, 1.7], "600 K": [1.9, 1.9, 1.9, 2.4], "900 K": [2.4, 2.4, 2.5, 2.9]}, "seebeck_mass_in_electron_masses": {"300 K": [3.3, 3.3, 3.3, 2.5], "600 K": [2.7, 2.7, 2.7, 2.3], "900 K": [2.5, 2.5, 2.5, 2.3]}, "highest_power_factor_over_relaxation_time_1e10_W_per_m_K2_s": {"300 K": 16, "600 K": 22, "900 K": 26}, "doping_at_that_power_factor_per_cm3": {"300 K": 3e+20, "600 K": 4e+20, "900 K": 7e+20}, "seebeck_coefficient_at_that_power_factor_microvolt_per_K": {"300 K": -171, "600 K": -189, "900 K": -188}, "gap_of_these_bands_eV": 3.68}, "ground_state": {"method": "r²SCAN", "program": "dft", "energy_above_hull_meV_per_atom": 0, "magnetic_order": "none"}, "notes_on_the_results": {"notes": ["The bands are r²SCAN's, corrected by a fit to HSE06's own levels at 38 k-points. Near the edges the fit misses a point that is left out of it by about 4 meV, on average.", "The bands have a gap of 3.68 eV, against a gap of 2.70 eV in r²SCAN with spin–orbit coupling.", "Within 0.3 eV of their bottom, the conduction bands have minima at the zone-boundary point k = (0.5, 0.5, 0) (2 valleys), at a point near k = (0.99, 0, 0.26) (2 valleys, 0.01 eV higher), at the zone-boundary point k = (1, 0, 0) (one valley, 0.05 eV higher), at a point near k = (0.95, 0.05, 0.06) (2 valleys, 0.20 eV higher) and further off at other points. Here k is in the reciprocal axes of the conventional cell. Valleys with a barrier of under 15 meV between them count as one. Where two bands cross, the interpolation can make the crossing look like a valley.", "The sums count the calculated bands' states within 1.2 eV of the band edges, with BoltzTraP2's limit on the Fermi function's argument (fd._FD_XMAX) set to 60. For the second set, our script finds the mean squared velocity at each energy in bins of 0.005 meV, on up to eight randomly shifted k-meshes.", "BoltzTraP2 interpolated the bands from 454 k-points that symmetry leaves distinct, and misses further points near the edges by about 1 meV. The crystal's lattice planes lie up to 11.1 Å apart, so each k-point near a band edge was put on a line of 16 across the zone, at right angles to those planes. As a check, the sums were repeated with lines of half as many, with other random shifts. That changes the given tables of Seebeck coefficients and conductivities by 1% or less, with a coefficient's size taken as at least 86 μV/K and at most 500."]}, "run_times": {"this_property": ["r²SCAN+SOC single point with band energies, 6 runs (35 atoms, 24 k-points): from 34 s (bands at 6 k-points) to 87 s (bands at 49 k-points) on 16 vCPUs (AMD EPYC), summing to 6.0 min.", "Gaussian-process model of a hybrid's correction to the bands, 3 runs: 1 to 2 s each on 4 vCPUs (Intel Xeon), summing to 5 s.", "HSE06+SOC single point with band energies, 5 runs (35 atoms, 24 k-points, bands at 6 k-points, light settings): 7.4 to 14 min each on 16 vCPUs, summing to 46 min.", "r²SCAN+SOC single point with band energies, 7 runs (35 atoms, 24 k-points): from 89 s (bands at 50 k-points) to 6.2 min (bands at 51 k-points) on 16 vCPUs (Intel Xeon), summing to 21 min.", "BoltzTraP2, band interpolation and Boltzmann transport, 2 runs (35 atoms, 48 bands): 42 s (191 irreducible k-points) and 51 s (454 irreducible k-points) on 4 vCPUs.", "BoltzTraP2, band interpolation and search for valleys (35 atoms, 48 bands, 106 irreducible k-points): 6 s on 4 vCPUs (Intel Xeon).", "Together these used 20 vCPU-hours."]}}